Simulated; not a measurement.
{"material": "amorphous SiO₂/largely crystalline HfO₂ with an oxide layer of 50% Ce and 50% Sr", "family": "dipole layers between amorphous silica and largely crystalline hafnia", "design": {"dopant": "Sr", "codopant": "Ce", "share": 50}, "added_cations_1e14_per_cm2": {"Ce": 3.63, "Sr": 3.63}, "method": "Learned potentials made this structure. NEP89 quenched the two films, and PET-MAD relaxed them, and then, with every mass set to 25 u, melted the middle of the stack at 5000 K, held it at 3200 K for 4.5 ps, cooled it to 1400 K in 9 ps and then to 100 K, and relaxed it. r²SCAN at 500 eV (PAW, Γ point, dipole correction) then relaxed it for up to 12 steps, towards 0.12 eV/Å. Atoms tagged 0 stayed where the potentials put them, and those tagged 2 moved as one body. The undoped stacks' and crystalline oxides' values were calculated beforehand in the DFT code, with the same PAW files. A threshold shift is the vacuum step of a blank, which is the same stack with a layer of HfO₂, less this stack's.", "check_against_measurements": "This method missed its check: for six elements, differences between mean shifts were 0.32 V off, where 0.25 was allowed and predicting no change gives 0.44. That supports a large change's direction, and not its size. The other quantities are unchecked. No measured shift was compared for Ce. Measured with Sr alone, in other stacks: the most negative of five caps of unknown dose (Kirsch et al., Applied Physics Letters, 2008), whose shifts were 0.25 to 0.6 V in size (Sivasubramani et al., VLSI Symposium 2007).", "limits": "There is no silicon channel, gate metal or fixed charge, and the layer was put at the interface by hand. The potentials have no explicit long-range electrostatics. PET-MAD's energies favour large dipoles more than r²SCAN's do, so it probably exaggerates differences between layers. The slab's free faces can set its gap. The melt's height is fixed by an assumed volume for each oxide, which the added thickness mostly repeats.", "note": "This is one small glass. Its step scatters from glass to glass by 0.6 to 1.2 V, depending on the layer, so only the mean of many is a prediction. A state's shares are as the DFT code divides it among the atoms, and another division would give other shares.", "zero_of_the_shifts": "The blank only adds HfO₂ to HfO₂, which should shift nothing, yet its vacuum step lies 0.26 ± 0.05 V from that of the stack with no layer, for an unknown cause. So the zero of these shifts is unsure by about that much, and those from the blank were mostly more negative than the measured ones.", "threshold_shift_of_all_cells_V": {"mean": -0.709, "standard_error": 0.071, "cells": 123, "mean_from_the_stack_with_no_layer": -0.44}, "r2SCAN": {"vacuum_step_hafnia_less_silica_eV": -0.085, "slab_gap_eV": 0.764, "highest_filled_state_shares": {"O": 0.91, "Si": 0.0, "Hf": 0.03, "Ce": 0.04, "Sr": 0.02}, "lowest_empty_state_shares": {"O": 0.04, "Si": 0.0, "Hf": 0.0, "Ce": 0.96, "Sr": 0.0}, "threshold_shift_V": -1.44, "largest_force_left_eV_per_angstrom": 0.655, "dopants": {"Ce": {"effective_coordination_number": 4.54, "oxygen_bond_angstrom": 2.19, "share_of_its_oxygens_on_Si": 0.44, "share_of_its_oxygens_on_Hf": 0.5}, "Sr": {"effective_coordination_number": 4.77, "oxygen_bond_angstrom": 2.516, "share_of_its_oxygens_on_Si": 0.61, "share_of_its_oxygens_on_Hf": 0.44}}, "Si_O_Si_bridges": 39, "oxygens_on_one_Si": 18, "O_O_bonds": 0}, "structure_from_the_learned_potentials": {"cell_angstrom": [10.5, 10.5, 29.0], "elements": "O Si Si O O O Si O O O O Si O Si Si O Si Si O O O Si Si O O O O O O O O O Si O O O Si Si O O O Si O O O O Si O Si O Si O O O O Si O O Si Si O O Si Si O O Si O Si O O O Hf O O Hf O O Hf O O O Hf Hf Hf O O Hf O O Hf O O Hf O O O Hf O O O O O O Hf Hf O O O O O O O O O O O Hf Hf O O O O O O Hf Hf O O Hf O O Hf Hf Hf O O O O Hf O Hf Hf Hf O O Ce O Sr Ce Ce Sr O O O O Ce Sr O O O Sr O O", "tags": "11011110011110101111101110110111100101000000001100000110011111001001000012212211222112212211122211111112211121121222122111212212221122222111122111111111111111111111", "positions_angstrom": [[1.49, 2.341, 9.164], [1.882, 8.097, 9.214], [0.545, 3.571, 8.669], [0.578, 2.564, 11.674], [0.112, 4.417, 9.95], [9.948, 9.918, 15.434], [7.908, 2.057, 13.432], [4.433, 6.752, 5.082], [5.133, 9.379, 5.578], [5.861, 9.744, 10.815], [4.893, 5.609, 9.341], [9.553, 7.741, 10.434], [10.067, 4.997, 12.437], [8.955, 9.348, 6.718], [5.799, 10.227, 16.878], [5.259, 4.156, 5.138], [0.4, 8.628, 15.382], [8.868, 6.072, 12.69], [1.936, 9.358, 15.358], [5.403, 1.702, 10.69], [7.548, 5.787, 11.766], [8.358, 6.497, 7.972], [3.205, 9.109, 16.318], [9.322, 1.348, 13.74], [7.768, 3.251, 12.301], [4.256, 7.725, 7.519], [8.966, 6.584, 9.456], [9.333, 7.458, 11.988], [6.817, 6.023, 7.896], [3.908, 3.355, 16.789], [8.712, 9.054, 10.091], [8.475, 6.069, 14.216], [6.616, 0.675, 11.125], [9.848, 2.943, 7.695], [9.446, 10.3, 7.932], [4.454, 10.096, 15.945], [4.066, 5.213, 5.516], [1.171, 1.528, 10.547], [5.896, 3.523, 7.548], [5.955, 1.586, 5.623], [10.474, 4.151, 5.405], [6.244, 3.152, 6.002], [1.408, 8.662, 7.756], [2.59, 8.597, 5.515], [10.284, 9.016, 5.793], [8.441, 7.936, 7.292], [6.831, 4.325, 11.521], [0.015, 0.447, 10.238], [6.064, 0.06, 6.236], [7.864, 3.404, 5.816], [1.165, 8.214, 6.222], [2.559, 4.74, 5.068], [1.379, 4.453, 7.572], [7.896, 0.92, 10.09], [3.735, 7.579, 16.412], [1.242, 4.994, 6.02], [0.971, 6.608, 6.051], [2.494, 6.585, 9.08], [0.605, 4.204, 11.503], [9.117, 0.006, 9.531], [6.952, 0.9, 12.694], [6.93, 4.133, 9.876], [9.262, 3.897, 6.48], [3.867, 6.323, 8.309], [3.073, 8.979, 9.823], [5.434, 0.229, 7.736], [4.122, 8.143, 5.921], [0.629, 7.96, 10.202], [6.134, 4.733, 8.61], [9.126, 5.378, 7.122], [7.634, 10.082, 6.079], [3.843, 5.244, 7.115], [4.222, 2.459, 18.498], [5.563, 7.694, 22.115], [5.562, 10.417, 21.922], [8.951, 1.104, 15.924], [9.063, 7.693, 22.114], [7.315, 5.207, 23.876], [2.073, 3.512, 15.8], [0.297, 3.668, 20.014], [9.065, 10.417, 21.922], [0.312, 2.767, 23.926], [9.063, 3.914, 23.503], [0.365, 2.333, 18.333], [9.05, 10.279, 19.706], [3.812, 5.208, 23.876], [9.061, 2.443, 22.114], [3.788, 7.623, 18.595], [3.812, 8.016, 23.928], [7.312, 2.766, 23.932], [0.192, 7.568, 18.634], [9.292, 0.92, 18.026], [7.24, 8.926, 20.052], [9.064, 9.164, 23.505], [0.313, 8.016, 23.928], [0.314, 10.458, 23.879], [0.184, 7.54, 16.553], [1.878, 4.998, 19.689], [7.409, 6.447, 16.643], [1.512, 4.026, 17.86], [5.371, 6.359, 18.323], [3.954, 1.128, 20.28], [0.557, 9.159, 19.75], [0.312, 5.208, 23.876], [2.063, 3.914, 23.503], [7.375, 7.429, 18.47], [5.991, 3.504, 18.924], [3.718, 6.366, 20.298], [7.313, 10.456, 23.879], [7.375, 0.998, 20.275], [3.595, 3.886, 19.804], [9.064, 5.167, 21.919], [2.652, 9.321, 17.862], [2.064, 10.416, 21.922], [5.563, 5.168, 21.92], [5.563, 2.443, 22.116], [7.201, 6.118, 20.166], [5.563, 3.914, 23.503], [7.312, 6.579, 22.403], [9.158, 6.206, 18.401], [9.134, 3.655, 17.88], [2.037, 6.636, 18.422], [2.063, 2.442, 22.114], [8.963, 8.725, 18.336], [3.813, 2.767, 23.929], [3.812, 1.327, 22.404], [5.334, 5.063, 19.873], [7.313, 8.015, 23.93], [2.062, 5.167, 21.92], [2.063, 9.163, 23.504], [0.254, 2.184, 16.238], [3.937, 9.093, 19.98], [0.312, 6.578, 22.402], [5.564, 9.164, 23.505], [0.311, 1.328, 22.403], [2.062, 7.694, 22.112], [3.813, 10.458, 23.88], [0.618, 4.949, 15.236], [0.31, 1.072, 20.186], [2.221, 10.426, 19.724], [3.22, 4.843, 14.659], [7.312, 1.328, 22.405], [3.812, 6.579, 22.402], [5.73, 10.216, 19.873], [2.544, 0.963, 11.127], [5.817, 8.902, 17.898], [8.832, 4.433, 19.763], [3.524, 7.337, 12.978], [5.288, 7.21, 11.522], [9.254, 5.422, 16.166], [2.018, 6.294, 13.677], [5.195, 5.434, 15.989], [2.061, 4.73, 11.861], [2.426, 2.209, 14.4], [0.325, 6.318, 20.299], [5.371, 4.589, 12.064], [4.256, 0.243, 9.542], [3.718, 2.997, 12.564], [2.249, 1.456, 18.373], [7.182, 0.043, 16.188], [0.47, 7.876, 13.971], [1.044, 0.559, 13.64], [5.432, 0.818, 18.069], [7.582, 2.529, 14.956]]}, "structure_after_r2SCAN": {"cell_angstrom": [10.5, 10.5, 29.0], "elements": "O Si Si O O O Si O O O O Si O Si Si O Si Si O O O Si Si O O O O O O O O O Si O O O Si Si O O O Si O O O O Si O Si O Si O O O O Si O O Si Si O O Si Si O O Si O Si O O O Hf O O Hf O O Hf O O O Hf Hf Hf O O Hf O O Hf O O Hf O O O Hf O O O O O O Hf Hf O O O O O O O O O O O Hf Hf O O O O O O Hf Hf O O Hf O O Hf Hf Hf O O O O Hf O Hf Hf Hf O O Ce O Sr Ce Ce Sr O O O O Ce Sr O O O Sr O O", "tags": "11011110011110101111101110110111100101000000001100000110011111001001000012212211222112212211122211111112211121121222122111212212221122222111122111111111111111111111", "positions_angstrom": [[1.44, 2.283, 9.094], [1.853, 8.036, 9.204], [0.545, 3.571, 8.669], [0.537, 2.492, 11.595], [0.228, 4.435, 9.966], [9.863, 9.339, 15.125], [7.953, 1.907, 13.32], [4.433, 6.752, 5.082], [5.133, 9.379, 5.578], [5.829, 9.691, 10.787], [4.887, 5.595, 9.344], [9.518, 7.702, 10.428], [10.14, 4.932, 12.433], [8.955, 9.348, 6.718], [5.84, 9.601, 16.613], [5.259, 4.156, 5.138], [0.457, 8.147, 15.118], [9.019, 6.053, 12.757], [1.913, 9.023, 15.17], [5.351, 1.627, 10.552], [7.646, 5.652, 11.911], [8.358, 6.497, 7.972], [3.176, 8.582, 16.063], [9.197, 0.931, 13.605], [7.995, 3.075, 12.161], [4.256, 7.725, 7.519], [8.936, 6.54, 9.466], [9.29, 7.45, 11.978], [6.817, 6.023, 7.896], [3.849, 2.205, 16.485], [8.673, 9.01, 10.062], [8.708, 6.074, 14.3], [6.558, 0.632, 11.067], [9.848, 2.943, 7.695], [9.446, 10.3, 7.932], [4.481, 9.493, 15.708], [4.066, 5.213, 5.516], [1.142, 1.483, 10.474], [5.896, 3.523, 7.548], [5.955, 1.586, 5.623], [10.474, 4.151, 5.405], [6.244, 3.152, 6.002], [1.408, 8.662, 7.756], [2.59, 8.597, 5.515], [10.284, 9.016, 5.793], [8.441, 7.936, 7.292], [6.982, 4.198, 11.532], [-0.008, 0.364, 10.251], [6.064, 0.06, 6.236], [7.864, 3.404, 5.816], [1.165, 8.214, 6.222], [2.559, 4.74, 5.068], [1.379, 4.453, 7.572], [7.878, 0.88, 10.094], [3.561, 7.001, 16.043], [1.242, 4.994, 6.02], [0.971, 6.608, 6.051], [2.457, 6.534, 9.024], [0.695, 4.14, 11.527], [9.093, -0.038, 9.526], [6.771, 0.934, 12.653], [6.979, 4.152, 9.86], [9.262, 3.897, 6.48], [3.867, 6.323, 8.309], [3.053, 8.87, 9.859], [5.434, 0.229, 7.736], [4.122, 8.143, 5.921], [0.586, 7.935, 10.171], [6.134, 4.733, 8.61], [9.126, 5.378, 7.122], [7.634, 10.082, 6.079], [3.843, 5.244, 7.115], [4.146, 1.613, 18.321], [5.566, 6.887, 21.856], [5.565, 9.61, 21.662], [8.996, 0.498, 15.753], [9.066, 6.886, 21.854], [7.318, 4.4, 23.617], [2.079, 2.74, 15.571], [0.353, 2.866, 19.804], [9.068, 9.61, 21.663], [0.315, 1.96, 23.667], [9.066, 3.108, 23.244], [0.386, 1.555, 18.167], [9.052, 9.469, 19.453], [3.815, 4.401, 23.617], [9.064, 1.636, 21.854], [3.746, 6.847, 18.228], [3.815, 7.209, 23.669], [7.315, 1.959, 23.672], [0.207, 6.822, 18.3], [9.344, 0.122, 17.773], [7.232, 8.072, 19.769], [9.067, 8.357, 23.246], [0.316, 7.209, 23.669], [0.317, 9.651, 23.62], [0.456, 7.086, 16.311], [1.923, 4.223, 19.455], [7.373, 5.458, 16.425], [1.602, 3.22, 17.668], [5.332, 5.629, 17.996], [3.942, 0.296, 20.042], [0.545, 8.351, 19.503], [0.315, 4.401, 23.617], [2.066, 3.107, 23.244], [7.372, 6.644, 18.115], [5.865, 2.874, 18.37], [3.713, 5.582, 19.998], [7.316, 9.65, 23.619], [7.379, 0.17, 20.006], [3.627, 3.083, 19.627], [9.068, 4.36, 21.66], [2.69, 8.652, 17.636], [2.067, 9.61, 21.662], [5.566, 4.361, 21.661], [5.566, 1.636, 21.857], [7.206, 5.315, 19.836], [5.566, 3.107, 23.244], [7.315, 5.772, 22.144], [9.222, 5.458, 18.008], [9.152, 2.829, 17.646], [2.029, 5.836, 18.132], [2.066, 1.635, 21.854], [8.959, 7.954, 18.042], [3.816, 1.96, 23.67], [3.816, 0.52, 22.145], [5.327, 4.326, 19.565], [7.316, 7.209, 23.671], [2.065, 4.361, 21.661], [2.066, 8.357, 23.245], [0.295, 1.497, 16.021], [3.975, 8.251, 19.675], [0.315, 5.771, 22.143], [5.567, 8.357, 23.246], [0.314, 0.521, 22.144], [2.066, 6.887, 21.853], [3.816, 9.651, 23.62], [0.682, 4.284, 15.091], [0.297, 0.263, 19.944], [2.213, 9.607, 19.499], [3.407, 4.118, 14.678], [7.315, 0.521, 22.146], [3.815, 5.772, 22.143], [5.747, 9.369, 19.632], [2.518, 0.858, 10.978], [5.999, 8.191, 17.46], [8.965, 3.806, 19.474], [3.672, 7.031, 13.132], [5.395, 6.983, 11.697], [9.214, 4.561, 15.791], [2.343, 5.872, 13.991], [5.583, 3.852, 15.962], [2.172, 4.533, 11.934], [2.298, 1.632, 14.001], [0.293, 5.5, 20.001], [5.529, 4.307, 12.13], [4.213, 0.121, 9.518], [3.764, 2.719, 12.479], [2.222, 0.649, 18.186], [7.104, -0.309, 15.86], [0.662, 7.417, 13.711], [0.935, -0.026, 13.256], [5.444, 0.047, 17.904], [7.725, 2.534, 14.82]]}, "run_times": ["melt and quench of 2 cells with the learned potential PET-MAD, 64 runs (164 atoms): 2,319 to 6,924 s each on 4 vCPUs (AMD EPYC, Intel Xeon).", "r²SCAN relaxation, 128 runs (164 atoms): 512 to 8,379 s each on 16 vCPUs (AMD EPYC, Intel Xeon).", "HSE06 single point, 4 runs (164 atoms): 915 to 1,430 s each on 16 vCPUs (Intel Xeon)."]}